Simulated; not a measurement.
{"material": "Pmmn RuB₂(110) on Pm-3m MgPd(110)", "family": "joints between two conductors", "design": {"substrate": "MgPd", "film": "RuB2", "fit": 1}, "method": "One abrupt interface between two stoichiometric slabs in vacuum, at 0 K, with the film strained to the substrate. Indices are on the axes of each space group's standard setting. Each crystal was relaxed beforehand in r²SCAN+rVV10 in VASP. The learned potential PET-MAD ranked its faces and endings, and with D3 chose the arrangement, and but for magnetic metals and some other magnets set the film's thinning and inner displacements and each slab's far face, which DFT holds as they are. r²SCAN+rVV10 in our DFT code (PAW, 480 eV, dipole correction) relaxed up to 6 Å on each side of the interface, and the same atoms of each slab alone, for up to three pairs of endings. The values are those of the pair with the highest work of separation less the cost of its two cuts, which is the potential's less what the bare slabs gain in DFT.", "check_against_measurements": {"summary": "The works were compared with published values for 30 pairs. The 6 pairs of solid elements, whose values rest on estimated surface energies, were 0.27 J/m² off (root mean square), but the 24 of a metal on a carbide, nitride or boride, mostly measured as liquid drops and then raised by 28% (the median by which the solid metals' calculated surface energies exceed their liquids' measured surface tensions), were 1.3 J/m² too high on average, and their differences hardly beat predicting none (1.15 against 1.26 J/m²). The work functions of 41 faces, nearly all of elements, were 0.31 eV off, and 0.11 eV too low on average. Works between other compounds, and the distance, are unchecked. About a fifth of the library was added after this comparison: most of its magnets, ordered alloys and semimetals, every crystal of over 24 atoms, and those with Pr, Nd or a noble gas.", "properties": {"work of separation": {"bar": "missed, with an error in a change of 1.18 J/m², against a bar of 0.45 and 1.44 for predicting no change", "least_change_taken_as_resolved": "1.45 J/m²"}, "contact potential": {"bar": "missed, with an error in a change of 0.41 eV, against a bar of 0.30 and 0.82 for predicting no change", "least_change_taken_as_resolved": "0.45 eV"}}}, "warnings": ["Nothing tests how far the two crystals would react in time, or whether this interface could be grown. Other faces, endings or oxygen contents can give very different values."], "substrate": {"formula": "MgPd", "space_group": "Pm-3m", "lattice_lengths_A": [3.142, 3.142, 3.142], "face": "(110)", "cells_in_the_ending": 1, "outer_planes_before_relaxing": "MgPd, MgPd at 2.2 Å", "on_the_relaxed_bare_face": "each element's outermost atom lies at a depth of 0.0 Å for Mg and 0.3 Å for Pd", "bare_work_function_eV": 4.19}, "film": {"formula": "RuB2", "space_group": "Pmmn", "lattice_lengths_A": [2.861, 4.645, 4.038], "face": "(110)", "cells_in_the_ending": 1, "outer_planes_before_relaxing": "B₂, Ru₂ at 0.5 Å, B₂ at 1.0 Å, B₂ at 2.4 Å", "on_the_relaxed_bare_face": "each element's outermost atom lies at a depth of 0.0 Å for B and 0.5 Å for Ru", "note": "The lattice lengths are the unstrained crystal's, and the bare levels the strained film's.", "bare_work_function_eV": 5.58}, "fit": "2 cells of RuB₂(110) on 3 of MgPd(110), with [1-10] along [1-11], in 41.9 Å² and 96 atoms; the film is strained by −0.2% and −4.7% in the plane and +1.5% along its normal", "values": {"work_of_separation_J_per_m2": 3.28, "shortest_distance_across_A": 2.14, "contact_potential_eV": 1.39}, "standard_errors": {}, "definitions": {"work_of_separation_J_per_m2": "The energy to part the interface into two relaxed slabs, with the film still strained.", "shortest_distance_across_A": "The shortest distance between an atom of the substrate and one of the film.", "contact_potential_eV": "The film's work function less the substrate's, on the bare faces that join."}, "search": ["the learned potential PET-MAD, with D3's dispersion, relaxed 32 placings, and has a work of separation of 3.64 J/m² for this one", "MgPd ends, before relaxing and in one cell of its face, in MgPd, MgPd at 2.2 Å", "RuB₂ ends, before relaxing and in one cell of its face, in B₂, Ru₂ at 0.5 Å, B₂ at 1.0 Å, B₂ at 2.4 Å"], "other_endings": [], "bonding": "shortest distance across 2.14 Å (B–Pd, the film's atom first); contacts within 1.17 times their covalent radii and 0.7 Å of both atoms' shortest: B–Pd 9.5 per nm² at 2.14–2.45 Å, B–Mg 7.2 per nm² at 2.38–2.63 Å, Ru–Mg 11.9 per nm² at 2.65–3.21 Å, Ru–Pd 4.8 per nm² at 2.81–2.83 Å", "structure": {"cell_A": [[3.142, 4.444, 0.0], [-6.284, 4.444, 0.0], [0.0, 0.0, 38.4]], "symbols": "Mg Pd Mg Pd Mg Pd Mg Pd Mg Pd Mg Pd Mg Pd Mg Pd Mg Pd Mg Pd Mg Pd Mg Pd Mg Pd Mg Pd Mg Pd Mg Pd Mg Pd Mg Pd B B Ru Ru B B B B Ru Ru B B B B Ru Ru B B B B Ru Ru B B B B Ru Ru B B B B Ru Ru B B B B Ru Ru B B B B Ru Ru B B B B Ru Ru B B B B Ru Ru B B", "substrate_atoms": 36, "positions_from_the_learned_potential_A": [[-3.14, 6.67, 7.32], [-1.57, 4.44, 7.55], [-3.14, 4.44, 9.65], [-1.57, 6.66, 9.61], [-3.14, 6.67, 11.83], [-1.57, 4.44, 11.83], [-3.15, 4.46, 14.02], [-1.58, 6.68, 14.01], [-3.08, 6.72, 16.25], [-1.59, 4.45, 16.2], [-3.09, 4.61, 18.41], [-1.44, 6.76, 18.5], [-0.0, 2.22, 7.32], [-4.71, 4.44, 7.55], [-3.14, 8.89, 9.65], [-4.71, 6.66, 9.61], [0.0, 2.22, 11.83], [-4.71, 4.44, 11.83], [-0.0, 0.01, 14.05], [-4.71, 6.68, 14.05], [-0.02, 2.21, 16.23], [-4.67, 4.5, 16.25], [-6.25, 4.47, 18.54], [1.59, 2.31, 18.38], [-3.14, 2.22, 7.32], [1.57, 4.44, 7.55], [0.0, 4.44, 9.65], [-1.57, 2.22, 9.61], [-3.14, 2.22, 11.83], [1.57, 4.44, 11.83], [0.01, 4.45, 14.03], [-1.57, 2.23, 14.03], [-0.03, 6.67, 16.17], [1.57, 4.43, 16.27], [-0.15, 4.3, 18.41], [-1.69, 2.08, 18.39], [-3.59, 4.65, 31.08], [-1.13, 6.25, 31.08], [-2.52, 2.88, 30.62], [-3.16, 6.67, 30.62], [-2.07, 4.94, 30.31], [-4.52, 3.33, 30.31], [-2.7, 5.88, 28.72], [-3.42, 3.05, 28.72], [-1.62, 4.16, 28.18], [-2.26, 7.94, 28.19], [-1.18, 6.21, 27.73], [-3.61, 4.59, 27.73], [-1.83, 7.11, 26.25], [-2.55, 4.29, 26.25], [-0.75, 5.39, 25.75], [-4.54, 4.73, 25.76], [-3.46, 3.01, 25.26], [-2.74, 5.83, 25.26], [-4.1, 3.9, 23.79], [-1.68, 5.52, 23.79], [-3.02, 2.18, 23.31], [-3.67, 5.95, 23.31], [-2.59, 4.24, 22.78], [-1.87, 7.06, 22.81], [-3.21, 5.15, 21.24], [-0.8, 6.77, 21.31], [-2.12, 3.44, 20.83], [-2.81, 7.21, 20.89], [-1.68, 5.49, 20.31], [-4.19, 3.81, 20.38], [-0.45, 2.43, 31.08], [2.01, 4.03, 31.08], [-5.66, 5.11, 30.62], [-0.02, 4.45, 30.62], [1.08, 2.72, 30.31], [-1.37, 1.11, 30.31], [0.44, 3.65, 28.72], [-0.28, 0.83, 28.72], [-4.76, 6.38, 28.18], [0.88, 5.72, 28.19], [1.96, 3.99, 27.73], [-0.47, 2.37, 27.73], [1.31, 4.89, 26.25], [0.59, 2.06, 26.25], [-3.89, 7.61, 25.75], [-1.4, 2.51, 25.76], [-0.31, 0.79, 25.26], [0.4, 3.61, 25.26], [-0.96, 1.68, 23.79], [1.46, 3.3, 23.79], [-6.17, 4.4, 23.3], [-0.53, 3.74, 23.3], [0.56, 2.02, 22.8], [1.28, 4.84, 22.8], [-0.06, 2.96, 21.29], [2.36, 4.57, 21.27], [-5.26, 5.65, 20.88], [0.37, 5.04, 20.89], [1.43, 3.26, 20.3], [-0.97, 1.67, 20.35]], "relaxed_positions_A": [[-3.14, 6.67, 7.32], [-1.57, 4.44, 7.55], [-3.14, 4.44, 9.65], [-1.57, 6.66, 9.61], [-3.14, 6.67, 11.83], [-1.57, 4.44, 11.83], [-3.15, 4.44, 14.03], [-1.58, 6.66, 14.01], [-3.08, 6.72, 16.26], [-1.58, 4.43, 16.22], [-3.07, 4.57, 18.43], [-1.45, 6.74, 18.5], [-0.0, 2.22, 7.32], [-4.71, 4.44, 7.55], [-3.14, 8.89, 9.65], [-4.71, 6.66, 9.61], [0.0, 2.22, 11.83], [-4.71, 4.44, 11.83], [0.0, 0.0, 14.06], [-4.71, 6.67, 14.05], [-0.02, 2.19, 16.26], [-4.67, 4.48, 16.26], [-6.22, 4.45, 18.58], [1.6, 2.29, 18.4], [-3.14, 2.22, 7.32], [1.57, 4.44, 7.55], [0.0, 4.44, 9.65], [-1.57, 2.22, 9.61], [-3.14, 2.22, 11.83], [1.57, 4.44, 11.83], [0.02, 4.44, 14.04], [-1.57, 2.23, 14.04], [-0.03, 6.65, 16.2], [1.55, 4.42, 16.29], [-0.15, 4.26, 18.48], [-1.7, 2.04, 18.43], [-3.6, 4.65, 31.13], [-1.14, 6.25, 31.13], [-2.52, 2.88, 30.68], [-3.16, 6.67, 30.68], [-2.07, 4.94, 30.36], [-4.52, 3.33, 30.36], [-2.7, 5.88, 28.77], [-3.42, 3.05, 28.77], [-1.62, 4.16, 28.24], [-2.26, 7.94, 28.24], [-1.19, 6.21, 27.78], [-3.61, 4.59, 27.78], [-1.83, 7.11, 26.31], [-2.55, 4.29, 26.31], [-0.75, 5.39, 25.81], [-4.54, 4.73, 25.81], [-3.46, 3.01, 25.31], [-2.74, 5.83, 25.32], [-4.09, 3.92, 23.84], [-1.67, 5.54, 23.84], [-3.01, 2.18, 23.36], [-3.68, 5.97, 23.36], [-2.59, 4.25, 22.82], [-1.86, 7.06, 22.84], [-3.22, 5.15, 21.28], [-0.8, 6.78, 21.34], [-2.12, 3.45, 20.86], [-2.81, 7.22, 20.94], [-1.68, 5.5, 20.33], [-4.19, 3.82, 20.39], [-0.45, 2.43, 31.13], [2.0, 4.03, 31.13], [-5.67, 5.11, 30.68], [-0.02, 4.45, 30.68], [1.07, 2.72, 30.36], [-1.38, 1.11, 30.36], [0.44, 3.65, 28.77], [-0.28, 0.83, 28.77], [-4.76, 6.38, 28.24], [0.88, 5.72, 28.24], [1.95, 3.99, 27.78], [-0.47, 2.37, 27.78], [1.31, 4.89, 26.31], [0.59, 2.06, 26.31], [-3.89, 7.61, 25.81], [-1.4, 2.51, 25.81], [-0.32, 0.79, 25.31], [0.4, 3.61, 25.32], [-0.95, 1.69, 23.84], [1.47, 3.31, 23.84], [-6.15, 4.4, 23.36], [-0.54, 3.75, 23.36], [0.55, 2.03, 22.84], [1.28, 4.84, 22.84], [-0.06, 2.97, 21.31], [2.36, 4.56, 21.3], [-5.26, 5.66, 20.93], [0.37, 5.05, 20.95], [1.43, 3.27, 20.34], [-0.97, 1.67, 20.4]], "largest_force_eV_per_A": 0.049}, "run_times": ["structure search with the learned potential PET-MAD and D3 (96 atoms): 89 s on 16 vCPUs (Intel Xeon).", "r²SCAN+rVV10 relaxation of a slab in our DFT code, 3 runs (36 to 96 atoms): 37 to 158 s each on 16 vCPUs (AMD EPYC, Intel Xeon).", "r²SCAN+rVV10 single point of a slab in our DFT code, 3 runs (36 to 96 atoms): 28 to 161 s each on 16 vCPUs (AMD EPYC, Intel Xeon)."]}